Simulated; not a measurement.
{"material": "amorphous Al₀.₆Ga₀.₄O₀.₉₁N₀.₃₉ on GaN", "family": "amorphous insulators on GaN and silicon carbide", "design": {"channel": "GaN", "host": "Al", "guest": "Ga", "share": 0.4, "nitrogen": 0.3}, "what": "one periodic stack of amorphous Al₀.₆Ga₀.₄O₀.₉₁N₀.₃₉ and GaN(0001), with two interfaces", "formula": "Al36Ga144H18N146O60", "method": "Quenched from the melt with the learned potential PET-MAD, and partly relaxed in r²SCAN with the channel's inner planes held. The barriers use this stack's line-up, HSE06 edges for the channel, and dielectric-dependent PBE0 edges for the vibrating glass. The channel is two mirrored halves, whose backs are capped with hydrogen and face each other across a gap.", "check_against_measurements": {"summary": "Barriers for holes were compared with 18 photoemission values from three groups, mostly of simple oxides on GaN. A change of insulator within one group's values was 0.63 eV off, against 1.03 eV for predicting no change, but among the metal oxides alone it was hardly better than predicting no change. Barriers for electrons failed the same check (1.6 eV off, no better than no change), and oxynitrides, the interface's own dipole and the other properties are unchecked.", "properties": {"barrier for holes": {"bar": "missed, with an error in a change of 0.63 eV, where 0.5 was allowed and predicting no change gives 1.03", "least_change_taken_as_resolved": "0.65 eV"}}, "failed": {"barrier for electrons": "an error in a change of 1.63 eV, against a bar of 0.50 and 1.60 for predicting no change"}}, "known_limit": "Against 12 measured cases on GaN and SiC, ten of this method's conduction edges were within about 0.8 eV, as often high as low. MgO's was about 3 eV too low, and that of an oxide of Al and Ti 1.5 eV too high. So a change in the barrier for electrons between insulators was no better than predicting none.", "caveats": ["By our own rule, a cell is partly crystallised if its cations' strongest Bragg peak is over half a perfect crystal's. Glassy ones have 0.15 to 0.4 of it, and some lie between.", "The hybrid's gaps of these glasses can miss those of real films by about 2 eV either way. Silica's is 9.9 eV against a measured 8.9 (Afanas'ev and Stesmans, 2000), and MgO's barriers on GaN are 2.3 eV for holes and 0.1 for electrons, against a measured 1.2 and 2.8 (Supardan and colleagues, 2019)."], "against_photoemission": "This very pair wasn't compared. In the check's Al₂O₃ on GaN, the insulator's conduction edge over the channel's valence edge is 0.13 eV above the median of 3 series of measurements (whose values span 0.8 eV), and the barrier for holes is within 0.1 eV of the median of 2 series of measurements (whose values span 0.8 eV). In the check's Al₀.₆₄Ti₀.₃₆O₁.₆₈ on GaN, the insulator's conduction edge over the channel's valence edge is 1.55 eV above one group's measured value, and the barrier for holes is 0.66 eV above one group's measured value. Nitrogen moves the valence edge, and this design may miss by another amount.", "quench_ps": 13.8, "partly_crystallised": false, "strongest_bragg_peak_of_the_cations": 0.27, "barriers_ev": {"electrons": 1.469, "holes": -0.269}, "r2scan_gap_at_one_k_point_ev": 0.893, "largest_force_left_ev_angstrom": 0.031, "structure_from_learned_potential": {"lattice_angstrom": [[9.567, 5.524, 0.0], [-9.567, 5.524, 0.0], [0.0, 0.0, 48.391]], "sites_fractional": [["Ga", 0.0014, 0.5048, 0.5801], ["Ga", 0.1681, 0.8367, 0.5807], ["Ga", 0.0017, 0.0044, 0.5794], ["Ga", 0.1666, 0.3362, 0.578], ["Ga", 0.3356, 0.6696, 0.5786], ["Ga", 0.3322, 0.1678, 0.5794], ["Ga", 0.5042, 0.5043, 0.5798], ["Ga", 0.6704, 0.8406, 0.5796], ["Ga", 0.5, 0.0067, 0.5797], ["Ga", 0.6692, 0.3365, 0.5808], ["Ga", 0.8366, 0.6753, 0.5787], ["Ga", 0.8344, 0.174, 0.58], ["N", 0.1691, 0.6699, 0.5667], ["N", 0.3335, 0.0027, 0.5663], ["N", 0.1683, 0.1704, 0.5662], ["N", 0.3369, 0.5019, 0.5665], ["N", 0.501, 0.8386, 0.5671], ["N", 0.5009, 0.336, 0.5676], ["N", 0.6679, 0.6714, 0.5662], ["N", 0.8356, 0.007, 0.5663], ["N", 0.668, 0.1717, 0.5662], ["N", 0.8343, 0.5055, 0.5671], ["N", 0.0014, 0.8383, 0.5658], ["N", 0.0005, 0.3385, 0.5659], ["Ga", 0.1666, 0.6672, 0.5263], ["Ga", 0.3332, 0.9998, 0.5262], ["Ga", 0.1668, 0.1667, 0.5258], ["Ga", 0.3341, 0.5001, 0.5259], ["Ga", 0.5004, 0.8344, 0.5263], ["Ga", 0.5003, 0.3336, 0.5265], ["Ga", 0.6669, 0.6674, 0.5259], ["Ga", 0.8338, 0.0011, 0.5262], ["Ga", 0.667, 0.1674, 0.5261], ["Ga", 0.8334, 0.5005, 0.5264], ["Ga", 0.0004, 0.834, 0.5259], ["Ga", 0.9994, 0.3338, 0.5259], ["N", 0.0, 0.5, 0.5129], ["N", 0.1667, 0.8333, 0.5129], ["N", 0.0, 0.0, 0.5129], ["N", 0.1667, 0.3333, 0.5129], ["N", 0.3333, 0.6667, 0.5129], ["N", 0.3333, 0.1667, 0.5129], ["N", 0.5, 0.5, 0.5129], ["N", 0.6667, 0.8333, 0.5129], ["N", 0.5, 0.0, 0.5129], ["N", 0.6667, 0.3333, 0.5129], ["N", 0.8333, 0.6667, 0.5129], ["N", 0.8333, 0.1667, 0.5129], ["Ga", 0.0, 0.5, 0.4725], ["Ga", 0.1667, 0.8333, 0.4725], ["Ga", 0.0, 0.0, 0.4725], ["Ga", 0.1667, 0.3333, 0.4725], ["Ga", 0.3333, 0.6667, 0.4725], ["Ga", 0.3333, 0.1667, 0.4725], ["Ga", 0.5, 0.5, 0.4725], ["Ga", 0.6667, 0.8333, 0.4725], ["Ga", 0.5, 0.0, 0.4725], ["Ga", 0.6667, 0.3333, 0.4725], ["Ga", 0.8333, 0.6667, 0.4725], ["Ga", 0.8333, 0.1667, 0.4725], ["N", 0.1667, 0.6667, 0.4592], ["N", 0.3333, 1.0, 0.4592], ["N", 0.1667, 0.1667, 0.4592], ["N", 0.3333, 0.5, 0.4592], ["N", 0.5, 0.8333, 0.4592], ["N", 0.5, 0.3333, 0.4592], ["N", 0.6667, 0.6667, 0.4592], ["N", 0.8333, 1.0, 0.4592], ["N", 0.6667, 0.1667, 0.4592], ["N", 0.8333, 0.5, 0.4592], ["N", 0.0, 0.8333, 0.4592], ["N", 1.0, 0.3333, 0.4592], ["Ga", 0.1667, 0.6667, 0.4188], ["Ga", 0.3333, 1.0, 0.4188], ["Ga", 0.1667, 0.1667, 0.4188], ["Ga", 0.3333, 0.5, 0.4188], ["Ga", 0.5, 0.8333, 0.4188], ["Ga", 0.5, 0.3333, 0.4188], ["Ga", 0.6667, 0.6667, 0.4188], ["Ga", 0.8333, 1.0, 0.4188], ["Ga", 0.6667, 0.1667, 0.4188], ["Ga", 0.8333, 0.5, 0.4188], ["Ga", 0.0, 0.8333, 0.4188], ["Ga", 1.0, 0.3333, 0.4188], ["N", 0.0, 0.5, 0.4056], ["N", 0.1667, 0.8333, 0.4056], ["N", 0.0, 0.0, 0.4056], ["N", 0.1667, 0.3333, 0.4056], ["N", 0.3333, 0.6667, 0.4056], ["N", 0.3333, 0.1667, 0.4056], ["N", 0.5, 0.5, 0.4056], ["N", 0.6667, 0.8333, 0.4056], ["N", 0.5, 0.0, 0.4056], ["N", 0.6667, 0.3333, 0.4056], ["N", 0.8333, 0.6667, 0.4056], ["N", 0.8333, 0.1667, 0.4056], ["Ga", 0.0, 0.5, 0.3651], ["Ga", 0.1667, 0.8333, 0.3651], ["Ga", 0.0, 0.0, 0.3651], ["Ga", 0.1667, 0.3333, 0.3651], ["Ga", 0.3333, 0.6667, 0.3651], ["Ga", 0.3333, 0.1667, 0.3651], ["Ga", 0.5, 0.5, 0.3651], ["Ga", 0.6667, 0.8333, 0.3651], ["Ga", 0.5, 0.0, 0.3651], ["Ga", 0.6667, 0.3333, 0.3651], ["Ga", 0.8333, 0.6667, 0.3651], ["Ga", 0.8333, 0.1667, 0.3651], ["N", 0.1667, 0.6667, 0.3519], ["N", 0.3333, 1.0, 0.3519], ["N", 0.1667, 0.1667, 0.3519], ["N", 0.3333, 0.5, 0.3519], ["N", 0.5, 0.8333, 0.3519], ["N", 0.5, 0.3333, 0.3519], ["N", 0.6667, 0.6667, 0.3519], ["N", 0.8333, 1.0, 0.3519], ["N", 0.6667, 0.1667, 0.3519], ["N", 0.8333, 0.5, 0.3519], ["N", 0.0, 0.8333, 0.3519], ["N", 1.0, 0.3333, 0.3519], ["H", 0.3333, 1.0, 0.3308], ["H", 0.1667, 0.1667, 0.3308], ["H", 0.3333, 0.5, 0.3308], ["H", 0.5, 0.8333, 0.3308], ["H", 0.6667, 0.6667, 0.3308], ["H", 0.6667, 0.1667, 0.3308], ["H", 0.8333, 0.5, 0.3308], ["H", 0.0, 0.8333, 0.3308], ["H", 1.0, 0.3333, 0.3308], ["Ga", 0.0046, 0.5025, 0.0007], ["Ga", 0.174, 0.836, 0.0035], ["Ga", 0.9964, 0.9996, 0.9984], ["Ga", 0.1601, 0.329, 0.9988], ["Ga", 0.3356, 0.6641, 0.0002], ["Ga", 0.3396, 0.1661, 0.0006], ["Ga", 0.5019, 0.4975, 0.0013], ["Ga", 0.6661, 0.83, 0.9988], ["Ga", 0.4982, 0.995, 0.0054], ["Ga", 0.6722, 0.3343, 0.0011], ["Ga", 0.8441, 0.6712, 0.9954], ["Ga", 0.824, 0.1637, 0.9977], ["N", 0.1724, 0.6671, 0.0142], ["N", 0.3354, 0.0036, 0.0162], ["N", 0.1673, 0.1647, 0.0108], ["N", 0.3307, 0.4929, 0.0128], ["N", 0.5016, 0.8255, 0.0146], ["N", 0.5035, 0.3338, 0.0138], ["N", 0.6732, 0.6656, 0.0114], ["N", 0.8311, 0.9989, 0.0125], ["N", 0.6659, 0.1667, 0.0145], ["N", 0.8386, 0.5058, 0.0123], ["N", 0.0022, 0.8364, 0.0124], ["N", 0.995, 0.3296, 0.0127], ["Ga", 0.1678, 0.6663, 0.0543], ["Ga", 0.3334, 0.001, 0.0554], ["Ga", 0.1664, 0.1662, 0.0529], ["Ga", 0.3326, 0.4987, 0.0535], ["Ga", 0.5004, 0.831, 0.0545], ["Ga", 0.5006, 0.3333, 0.054], ["Ga", 0.6687, 0.6672, 0.0527], ["Ga", 0.8328, 0.0001, 0.053], ["Ga", 0.6681, 0.1677, 0.0543], ["Ga", 0.8344, 0.5021, 0.0531], ["Ga", 0.9989, 0.8335, 0.0532], ["Ga", 0.9989, 0.3323, 0.0532], ["N", 0.0, 0.5, 0.0669], ["N", 0.1667, 0.8333, 0.0669], ["N", 0.0, 0.0, 0.0669], ["N", 0.1667, 0.3333, 0.0669], ["N", 0.3333, 0.6667, 0.0669], ["N", 0.3333, 0.1667, 0.0669], ["N", 0.5, 0.5, 0.0669], ["N", 0.6667, 0.8333, 0.0669], ["N", 0.5, 0.0, 0.0669], ["N", 0.6667, 0.3333, 0.0669], ["N", 0.8333, 0.6667, 0.0669], ["N", 0.8333, 0.1667, 0.0669], ["Ga", 0.0, 0.5, 0.1073], ["Ga", 0.1667, 0.8333, 0.1073], ["Ga", 0.0, 0.0, 0.1073], ["Ga", 0.1667, 0.3333, 0.1073], ["Ga", 0.3333, 0.6667, 0.1073], ["Ga", 0.3333, 0.1667, 0.1073], ["Ga", 0.5, 0.5, 0.1073], ["Ga", 0.6667, 0.8333, 0.1073], ["Ga", 0.5, 0.0, 0.1073], ["Ga", 0.6667, 0.3333, 0.1073], ["Ga", 0.8333, 0.6667, 0.1073], ["Ga", 0.8333, 0.1667, 0.1073], ["N", 0.1667, 0.6667, 0.1206], ["N", 0.3333, 1.0, 0.1206], ["N", 0.1667, 0.1667, 0.1206], ["N", 0.3333, 0.5, 0.1206], ["N", 0.5, 0.8333, 0.1206], ["N", 0.5, 0.3333, 0.1206], ["N", 0.6667, 0.6667, 0.1206], ["N", 0.8333, 1.0, 0.1206], ["N", 0.6667, 0.1667, 0.1206], ["N", 0.8333, 0.5, 0.1206], ["N", 0.0, 0.8333, 0.1206], ["N", 1.0, 0.3333, 0.1206], ["Ga", 0.1667, 0.6667, 0.161], ["Ga", 0.3333, 1.0, 0.161], ["Ga", 0.1667, 0.1667, 0.161], ["Ga", 0.3333, 0.5, 0.161], ["Ga", 0.5, 0.8333, 0.161], ["Ga", 0.5, 0.3333, 0.161], ["Ga", 0.6667, 0.6667, 0.161], ["Ga", 0.8333, 1.0, 0.161], ["Ga", 0.6667, 0.1667, 0.161], ["Ga", 0.8333, 0.5, 0.161], ["Ga", 0.0, 0.8333, 0.161], ["Ga", 1.0, 0.3333, 0.161], ["N", 0.0, 0.5, 0.1742], ["N", 0.1667, 0.8333, 0.1742], ["N", 0.0, 0.0, 0.1742], ["N", 0.1667, 0.3333, 0.1742], ["N", 0.3333, 0.6667, 0.1742], ["N", 0.3333, 0.1667, 0.1742], ["N", 0.5, 0.5, 0.1742], ["N", 0.6667, 0.8333, 0.1742], ["N", 0.5, 0.0, 0.1742], ["N", 0.6667, 0.3333, 0.1742], ["N", 0.8333, 0.6667, 0.1742], ["N", 0.8333, 0.1667, 0.1742], ["Ga", 0.0, 0.5, 0.2147], ["Ga", 0.1667, 0.8333, 0.2147], ["Ga", 0.0, 0.0, 0.2147], ["Ga", 0.1667, 0.3333, 0.2147], ["Ga", 0.3333, 0.6667, 0.2147], ["Ga", 0.3333, 0.1667, 0.2147], ["Ga", 0.5, 0.5, 0.2147], ["Ga", 0.6667, 0.8333, 0.2147], ["Ga", 0.5, 0.0, 0.2147], ["Ga", 0.6667, 0.3333, 0.2147], ["Ga", 0.8333, 0.6667, 0.2147], ["Ga", 0.8333, 0.1667, 0.2147], ["N", 0.1667, 0.6667, 0.2279], ["N", 0.3333, 1.0, 0.2279], ["N", 0.1667, 0.1667, 0.2279], ["N", 0.3333, 0.5, 0.2279], ["N", 0.5, 0.8333, 0.2279], ["N", 0.5, 0.3333, 0.2279], ["N", 0.6667, 0.6667, 0.2279], ["N", 0.8333, 1.0, 0.2279], ["N", 0.6667, 0.1667, 0.2279], ["N", 0.8333, 0.5, 0.2279], ["N", 0.0, 0.8333, 0.2279], ["N", 1.0, 0.3333, 0.2279], ["H", 0.3333, 1.0, 0.249], ["H", 0.1667, 0.1667, 0.249], ["H", 0.3333, 0.5, 0.249], ["H", 0.5, 0.8333, 0.249], ["H", 0.6667, 0.6667, 0.249], ["H", 0.6667, 0.1667, 0.249], ["H", 0.8333, 0.5, 0.249], ["H", 0.0, 0.8333, 0.249], ["H", 1.0, 0.3333, 0.249], ["Al", 0.4886, 0.3083, 0.8837], ["N", 0.8735, 0.3894, 0.9165], ["O", 0.1134, 0.3146, 0.96], ["O", 0.4721, 0.2989, 0.7271], ["Ga", 0.8551, 0.5255, 0.6907], ["Al", 0.6698, 0.8565, 0.6818], ["O", 0.8418, 0.0481, 0.8537], ["N", 0.0928, 0.9837, 0.7863], ["Al", 0.1602, 0.8426, 0.6861], ["O", 0.2955, 0.8531, 0.8845], ["Al", 0.1045, 0.8157, 0.7908], ["O", 0.5992, 0.333, 0.8533], ["Al", 0.6898, 0.2398, 0.8472], ["O", 0.1079, 0.6945, 0.8146], ["O", 0.2164, 0.1973, 0.7016], ["O", 0.9596, 0.1643, 0.9091], ["Ga", 0.2035, 0.2265, 0.8636], ["O", 0.8818, 0.3691, 0.672], ["O", 0.5369, 0.5336, 0.6197], ["N", 0.89, 0.7116, 0.9543], ["Al", 0.6826, 0.5164, 0.6334], ["Ga", 0.7086, 0.247, 0.9311], ["Al", 0.1332, 0.2256, 0.7303], ["Al", 0.5232, 0.3438, 0.9489], ["Ga", 0.8074, 0.9458, 0.7412], ["O", 0.9751, 0.5428, 0.7218], ["Ga", 0.4763, 0.9952, 0.6761], ["N", 0.6486, 0.811, 0.9579], ["O", 0.2102, 0.87, 0.9667], ["O", 0.6039, 0.79, 0.863], ["O", 0.6772, 0.351, 0.9629], ["O", 0.4705, 0.9568, 0.9689], ["O", 0.7512, 0.1906, 0.8171], ["N", 0.7487, 0.8349, 0.7783], ["O", 0.5084, 0.7023, 0.6669], ["Al", 0.84, 0.8527, 0.6329], ["O", 0.253, 0.2927, 0.8248], ["O", 0.9767, 0.7277, 0.7639], ["Al", 0.3202, 0.5018, 0.7692], ["O", 0.6996, 0.5051, 0.7706], ["Ga", 0.3252, 0.6683, 0.6798], ["O", 0.8317, 0.5311, 0.8289], ["N", 0.6392, 0.9974, 0.6708], ["N", 0.3516, 0.3517, 0.8848], ["N", 0.4973, 0.5589, 0.7542], ["Ga", 0.2153, 0.4472, 0.8318], ["Al", 0.9296, 0.2306, 0.837], ["N", 0.1886, 0.5189, 0.9069], ["N", 0.9965, 0.0273, 0.7276], ["Ga", 0.4988, 0.1879, 0.6351], ["Ga", 0.156, 0.1871, 0.7948], ["Al", 0.9899, 0.542, 0.8338], ["O", 0.5889, 0.0568, 0.8602], ["O", 0.8441, 0.8986, 0.6683], ["N", 0.7931, 0.1433, 0.9585], ["O", 0.0105, 0.1865, 0.6702], ["O", 0.895, 0.387, 0.7642], ["Al", 0.5098, 0.675, 0.6314], ["O", 0.6766, 0.5842, 0.8754], ["Ga", 0.6699, 0.0139, 0.6331], ["Ga", 0.036, 0.677, 0.6352], ["N", 0.6728, 0.3478, 0.6209], ["Al", 0.3769, 0.2007, 0.7002], ["N", 0.8352, 0.1838, 0.6204], ["N", 0.184, 0.5003, 0.6682], ["O", 0.0132, 0.6866, 0.6728], ["Ga", 0.2122, 0.9875, 0.8869], ["O", 0.0536, 0.3283, 0.7199], ["Al", 0.4949, 0.6372, 0.9475], ["Al", 0.3697, 0.0132, 0.9478], ["Al", 0.6852, 0.5197, 0.8434], ["O", 0.0652, 0.6999, 0.9168], ["O", 0.52, 0.0364, 0.6182], ["Al", 0.8606, 0.5496, 0.751], ["O", 0.3408, 0.6352, 0.6174], ["N", 0.6807, 0.8252, 0.7172], ["O", 0.8535, 0.2998, 0.8625], ["Al", 0.8393, 0.3477, 0.6358], ["Ga", 0.8496, 0.2251, 0.7837], ["N", 0.5443, 0.056, 0.922], ["Al", 0.6525, 0.7118, 0.8891], ["Ga", 0.286, 0.7846, 0.7418], ["N", 0.0064, 0.5041, 0.6202], ["O", 0.3378, 0.6208, 0.9618], ["O", 0.3239, 0.1489, 0.6184], ["O", 0.215, 0.3078, 0.7626], ["Ga", 0.6497, 0.6338, 0.7831], ["O", 0.6048, 0.5998, 0.8211], ["N", 0.2074, 0.5794, 0.7571], ["O", 0.1488, 0.3375, 0.6167], ["Ga", 0.9095, 0.5484, 0.9357], ["Al", 0.0843, 0.8242, 0.9414], ["Al", 0.6611, 0.9551, 0.8478], ["O", 0.1241, 0.9721, 0.6691], ["O", 0.056, 0.5626, 0.8677], ["Al", 0.1734, 0.4978, 0.6315], ["Al", 0.3394, 0.5064, 0.8911], ["Al", 0.0311, 0.3525, 0.6834], ["O", 0.7415, 0.061, 0.763], ["O", 0.4978, 0.63, 0.9112], ["Al", 0.8216, 0.8366, 0.9436], ["N", 0.2045, 0.8883, 0.7225], ["O", 0.2154, 0.9799, 0.9248], ["Al", 0.0236, 0.0416, 0.6864], ["Al", 0.5872, 0.461, 0.7394], ["O", 0.9603, 0.0018, 0.9582], ["O", 0.3782, 0.7321, 0.7145], ["N", 0.9681, 0.1556, 0.8018], ["O", 0.2676, 0.8447, 0.778], ["Ga", 0.0771, 0.9166, 0.744], ["N", 0.005, 0.01, 0.6194], ["Ga", 0.516, 0.7203, 0.735], ["O", 0.5703, 0.3315, 0.9158], ["N", 0.0906, 0.0298, 0.8692], ["O", 0.574, 0.8638, 0.8173], ["Al", 0.1731, 0.6738, 0.8927], ["O", 0.8271, 0.6858, 0.6194], ["N", 0.6707, 0.8414, 0.6194], ["O", 0.305, 0.8299, 0.6719], ["N", 0.1533, 0.8425, 0.6188], ["O", 0.7243, 0.5175, 0.6666], ["O", 0.0858, 0.3105, 0.8612], ["N", 0.4418, 0.1418, 0.6719], ["O", 0.3963, 0.1195, 0.8795], ["Al", 0.0419, 0.4567, 0.7414], ["Al", 0.1644, 1.0, 0.6326], ["O", 0.0343, 0.4164, 0.8199], ["Ga", 0.9961, 0.1712, 0.6317], ["O", 0.7502, 0.5331, 0.7216], ["Al", 0.4662, 0.0105, 0.8871], ["Al", 0.6212, 0.9077, 0.7824], ["Al", 0.9919, 0.3897, 0.8877], ["Ga", 0.9318, 0.0234, 0.8851], ["Ga", 0.2451, 0.674, 0.7928], ["Ga", 0.9127, 0.9655, 0.7952], ["Ga", 0.1593, 0.4938, 0.9447], ["Al", 0.494, 0.6751, 0.8325], ["O", 0.0361, 0.5366, 0.9632], ["O", 0.5029, 0.4874, 0.9612], ["O", 0.3516, 0.5787, 0.8574], ["N", 0.343, 0.5826, 0.805], ["O", 0.804, 0.8519, 0.9068], ["O", 0.392, 0.1763, 0.9628], ["Al", 0.9602, 0.1624, 0.9448], ["O", 0.4753, 0.8183, 0.7619], ["Ga", 0.6231, 0.9757, 0.948]]}, "structure_after_r2scan": {"lattice_angstrom": [[9.567, 5.524, 0.0], [-9.567, 5.524, 0.0], [0.0, 0.0, 48.391]], "sites_fractional": [["Ga", 0.0004, 0.5026, 0.5804], ["Ga", 0.1669, 0.8345, 0.581], ["Ga", 0.0006, 0.0021, 0.5796], ["Ga", 0.1655, 0.334, 0.5781], ["Ga", 0.3344, 0.6675, 0.5788], ["Ga", 0.331, 0.1658, 0.5798], ["Ga", 0.5031, 0.5021, 0.5799], ["Ga", 0.6692, 0.8383, 0.5797], ["Ga", 0.499, 0.005, 0.5799], ["Ga", 0.6678, 0.334, 0.5811], ["Ga", 0.8354, 0.6732, 0.579], ["Ga", 0.8332, 0.1717, 0.5803], ["N", 0.1683, 0.668, 0.5668], ["N", 0.3327, 0.0011, 0.5664], ["N", 0.1675, 0.1686, 0.5663], ["N", 0.336, 0.5, 0.5665], ["N", 0.4998, 0.8368, 0.5672], ["N", 0.4997, 0.334, 0.5677], ["N", 0.6668, 0.6693, 0.5662], ["N", 0.8347, 0.005, 0.5664], ["N", 0.6672, 0.1698, 0.5663], ["N", 0.8333, 0.5038, 0.5673], ["N", 0.0001, 0.8361, 0.5659], ["N", 0.9995, 0.3365, 0.5659], ["Ga", 0.1665, 0.667, 0.5264], ["Ga", 0.3331, 0.9997, 0.5263], ["Ga", 0.1668, 0.1665, 0.526], ["Ga", 0.334, 0.4999, 0.526], ["Ga", 0.5002, 0.8343, 0.5264], ["Ga", 0.5001, 0.3333, 0.5267], ["Ga", 0.667, 0.6672, 0.526], ["Ga", 0.8338, 0.0011, 0.5263], ["Ga", 0.667, 0.1672, 0.5263], ["Ga", 0.8333, 0.5004, 0.5266], ["Ga", 0.0001, 0.8338, 0.5261], ["Ga", 0.9992, 0.3336, 0.526], ["N", 0.0, 0.5, 0.5129], ["N", 0.1667, 0.8333, 0.5129], ["N", 0.0, 0.0, 0.5129], ["N", 0.1667, 0.3333, 0.5129], ["N", 0.3333, 0.6667, 0.5129], ["N", 0.3333, 0.1667, 0.5129], ["N", 0.5, 0.5, 0.5129], ["N", 0.6667, 0.8333, 0.5129], ["N", 0.5, 0.0, 0.5129], ["N", 0.6667, 0.3333, 0.5129], ["N", 0.8333, 0.6667, 0.5129], ["N", 0.8333, 0.1667, 0.5129], ["Ga", 0.0, 0.5, 0.4725], ["Ga", 0.1667, 0.8333, 0.4725], ["Ga", 0.0, 0.0, 0.4725], ["Ga", 0.1667, 0.3333, 0.4725], ["Ga", 0.3333, 0.6667, 0.4725], ["Ga", 0.3333, 0.1667, 0.4725], ["Ga", 0.5, 0.5, 0.4725], ["Ga", 0.6667, 0.8333, 0.4725], ["Ga", 0.5, 0.0, 0.4725], ["Ga", 0.6667, 0.3333, 0.4725], ["Ga", 0.8333, 0.6667, 0.4725], ["Ga", 0.8333, 0.1667, 0.4725], ["N", 0.1667, 0.6667, 0.4592], ["N", 0.3333, 1.0, 0.4592], ["N", 0.1667, 0.1667, 0.4592], ["N", 0.3333, 0.5, 0.4592], ["N", 0.5, 0.8333, 0.4592], ["N", 0.5, 0.3333, 0.4592], ["N", 0.6667, 0.6667, 0.4592], ["N", 0.8333, 1.0, 0.4592], ["N", 0.6667, 0.1667, 0.4592], ["N", 0.8333, 0.5, 0.4592], ["N", 0.0, 0.8333, 0.4592], ["N", 1.0, 0.3333, 0.4592], ["Ga", 0.1667, 0.6667, 0.4188], ["Ga", 0.3333, 1.0, 0.4188], ["Ga", 0.1667, 0.1667, 0.4188], ["Ga", 0.3333, 0.5, 0.4188], ["Ga", 0.5, 0.8333, 0.4188], ["Ga", 0.5, 0.3333, 0.4188], ["Ga", 0.6667, 0.6667, 0.4188], ["Ga", 0.8333, 1.0, 0.4188], ["Ga", 0.6667, 0.1667, 0.4188], ["Ga", 0.8333, 0.5, 0.4188], ["Ga", 0.0, 0.8333, 0.4188], ["Ga", 1.0, 0.3333, 0.4188], ["N", 0.0, 0.5, 0.4056], ["N", 0.1667, 0.8333, 0.4056], ["N", 0.0, 0.0, 0.4056], ["N", 0.1667, 0.3333, 0.4056], ["N", 0.3333, 0.6667, 0.4056], ["N", 0.3333, 0.1667, 0.4056], ["N", 0.5, 0.5, 0.4056], ["N", 0.6667, 0.8333, 0.4056], ["N", 0.5, 0.0, 0.4056], ["N", 0.6667, 0.3333, 0.4056], ["N", 0.8333, 0.6667, 0.4056], ["N", 0.8333, 0.1667, 0.4056], ["Ga", 0.0, 0.5, 0.3651], ["Ga", 0.1667, 0.8333, 0.3651], ["Ga", 0.0, 0.0, 0.3651], ["Ga", 0.1667, 0.3333, 0.3651], ["Ga", 0.3333, 0.6667, 0.3651], ["Ga", 0.3333, 0.1667, 0.3651], ["Ga", 0.5, 0.5, 0.3651], ["Ga", 0.6667, 0.8333, 0.3651], ["Ga", 0.5, 0.0, 0.3651], ["Ga", 0.6667, 0.3333, 0.3651], ["Ga", 0.8333, 0.6667, 0.3651], ["Ga", 0.8333, 0.1667, 0.3651], ["N", 0.1667, 0.6667, 0.3519], ["N", 0.3333, 1.0, 0.3519], ["N", 0.1667, 0.1667, 0.3519], ["N", 0.3333, 0.5, 0.3519], ["N", 0.5, 0.8333, 0.3519], ["N", 0.5, 0.3333, 0.3519], ["N", 0.6667, 0.6667, 0.3519], ["N", 0.8333, 1.0, 0.3519], ["N", 0.6667, 0.1667, 0.3519], ["N", 0.8333, 0.5, 0.3519], ["N", 0.0, 0.8333, 0.3519], ["N", 1.0, 0.3333, 0.3519], ["H", 0.3333, 1.0, 0.3308], ["H", 0.1667, 0.1667, 0.3308], ["H", 0.3333, 0.5, 0.3308], ["H", 0.5, 0.8333, 0.3308], ["H", 0.6667, 0.6667, 0.3308], ["H", 0.6667, 0.1667, 0.3308], ["H", 0.8333, 0.5, 0.3308], ["H", 0.0, 0.8333, 0.3308], ["H", 1.0, 0.3333, 0.3308], ["Ga", 0.0024, 0.5001, 0.0007], ["Ga", 0.1719, 0.8345, 0.0033], ["Ga", 0.9942, 0.9971, 0.9983], ["Ga", 0.1582, 0.3273, 0.9987], ["Ga", 0.3336, 0.6628, 0.9999], ["Ga", 0.3374, 0.1642, 0.0004], ["Ga", 0.4999, 0.4959, 0.0011], ["Ga", 0.6643, 0.8288, 0.9986], ["Ga", 0.4963, 0.9941, 0.0049], ["Ga", 0.6704, 0.3326, 0.0005], ["Ga", 0.8425, 0.6693, 0.9953], ["Ga", 0.8223, 0.161, 0.9977], ["N", 0.1708, 0.6656, 0.0141], ["N", 0.3338, 0.0023, 0.0161], ["N", 0.1656, 0.1632, 0.0108], ["N", 0.3292, 0.4917, 0.0128], ["N", 0.4998, 0.8246, 0.0144], ["N", 0.5017, 0.3323, 0.0136], ["N", 0.6713, 0.6639, 0.0114], ["N", 0.8298, 0.9965, 0.0128], ["N", 0.664, 0.1656, 0.0143], ["N", 0.8366, 0.5037, 0.0123], ["N", 0.0005, 0.8345, 0.0125], ["N", 0.9938, 0.3282, 0.0129], ["Ga", 0.1677, 0.6662, 0.0541], ["Ga", 0.3333, 0.0009, 0.0552], ["Ga", 0.1661, 0.166, 0.0527], ["Ga", 0.3323, 0.4985, 0.0533], ["Ga", 0.5003, 0.831, 0.0542], ["Ga", 0.5004, 0.3332, 0.0538], ["Ga", 0.6686, 0.6671, 0.0525], ["Ga", 0.8325, 0.9997, 0.0529], ["Ga", 0.6678, 0.1676, 0.0541], ["Ga", 0.834, 0.5018, 0.053], ["Ga", 0.9986, 0.8334, 0.0531], ["Ga", 0.9986, 0.3321, 0.0531], ["N", 0.0, 0.5, 0.0669], ["N", 0.1667, 0.8333, 0.0669], ["N", 0.0, 0.0, 0.0669], ["N", 0.1667, 0.3333, 0.0669], ["N", 0.3333, 0.6667, 0.0669], ["N", 0.3333, 0.1667, 0.0669], ["N", 0.5, 0.5, 0.0669], ["N", 0.6667, 0.8333, 0.0669], ["N", 0.5, 0.0, 0.0669], ["N", 0.6667, 0.3333, 0.0669], ["N", 0.8333, 0.6667, 0.0669], ["N", 0.8333, 0.1667, 0.0669], ["Ga", 0.0, 0.5, 0.1073], ["Ga", 0.1667, 0.8333, 0.1073], ["Ga", 0.0, 0.0, 0.1073], ["Ga", 0.1667, 0.3333, 0.1073], ["Ga", 0.3333, 0.6667, 0.1073], ["Ga", 0.3333, 0.1667, 0.1073], ["Ga", 0.5, 0.5, 0.1073], ["Ga", 0.6667, 0.8333, 0.1073], ["Ga", 0.5, 0.0, 0.1073], ["Ga", 0.6667, 0.3333, 0.1073], ["Ga", 0.8333, 0.6667, 0.1073], ["Ga", 0.8333, 0.1667, 0.1073], ["N", 0.1667, 0.6667, 0.1206], ["N", 0.3333, 1.0, 0.1206], ["N", 0.1667, 0.1667, 0.1206], ["N", 0.3333, 0.5, 0.1206], ["N", 0.5, 0.8333, 0.1206], ["N", 0.5, 0.3333, 0.1206], ["N", 0.6667, 0.6667, 0.1206], ["N", 0.8333, 1.0, 0.1206], ["N", 0.6667, 0.1667, 0.1206], ["N", 0.8333, 0.5, 0.1206], ["N", 0.0, 0.8333, 0.1206], ["N", 1.0, 0.3333, 0.1206], ["Ga", 0.1667, 0.6667, 0.161], ["Ga", 0.3333, 1.0, 0.161], ["Ga", 0.1667, 0.1667, 0.161], ["Ga", 0.3333, 0.5, 0.161], ["Ga", 0.5, 0.8333, 0.161], ["Ga", 0.5, 0.3333, 0.161], ["Ga", 0.6667, 0.6667, 0.161], ["Ga", 0.8333, 1.0, 0.161], ["Ga", 0.6667, 0.1667, 0.161], ["Ga", 0.8333, 0.5, 0.161], ["Ga", 0.0, 0.8333, 0.161], ["Ga", 1.0, 0.3333, 0.161], ["N", 0.0, 0.5, 0.1742], ["N", 0.1667, 0.8333, 0.1742], ["N", 0.0, 0.0, 0.1742], ["N", 0.1667, 0.3333, 0.1742], ["N", 0.3333, 0.6667, 0.1742], ["N", 0.3333, 0.1667, 0.1742], ["N", 0.5, 0.5, 0.1742], ["N", 0.6667, 0.8333, 0.1742], ["N", 0.5, 0.0, 0.1742], ["N", 0.6667, 0.3333, 0.1742], ["N", 0.8333, 0.6667, 0.1742], ["N", 0.8333, 0.1667, 0.1742], ["Ga", 0.0, 0.5, 0.2147], ["Ga", 0.1667, 0.8333, 0.2147], ["Ga", 0.0, 0.0, 0.2147], ["Ga", 0.1667, 0.3333, 0.2147], ["Ga", 0.3333, 0.6667, 0.2147], ["Ga", 0.3333, 0.1667, 0.2147], ["Ga", 0.5, 0.5, 0.2147], ["Ga", 0.6667, 0.8333, 0.2147], ["Ga", 0.5, 0.0, 0.2147], ["Ga", 0.6667, 0.3333, 0.2147], ["Ga", 0.8333, 0.6667, 0.2147], ["Ga", 0.8333, 0.1667, 0.2147], ["N", 0.1667, 0.6667, 0.2279], ["N", 0.3333, 1.0, 0.2279], ["N", 0.1667, 0.1667, 0.2279], ["N", 0.3333, 0.5, 0.2279], ["N", 0.5, 0.8333, 0.2279], ["N", 0.5, 0.3333, 0.2279], ["N", 0.6667, 0.6667, 0.2279], ["N", 0.8333, 1.0, 0.2279], ["N", 0.6667, 0.1667, 0.2279], ["N", 0.8333, 0.5, 0.2279], ["N", 0.0, 0.8333, 0.2279], ["N", 1.0, 0.3333, 0.2279], ["H", 0.3333, 1.0, 0.249], ["H", 0.1667, 0.1667, 0.249], ["H", 0.3333, 0.5, 0.249], ["H", 0.5, 0.8333, 0.249], ["H", 0.6667, 0.6667, 0.249], ["H", 0.6667, 0.1667, 0.249], ["H", 0.8333, 0.5, 0.249], ["H", 0.0, 0.8333, 0.249], ["H", 1.0, 0.3333, 0.249], ["Al", 0.4788, 0.2997, 0.8833], ["N", 0.8672, 0.3847, 0.916], ["O", 0.1094, 0.31, 0.9603], ["O", 0.4688, 0.2874, 0.7278], ["Ga", 0.8516, 0.519, 0.6916], ["Al", 0.6663, 0.8498, 0.6824], ["O", 0.8331, 0.0393, 0.8539], ["N", 0.088, 0.9757, 0.7864], ["Al", 0.1574, 0.8368, 0.6867], ["O", 0.2891, 0.8439, 0.8841], ["Al", 0.0991, 0.8076, 0.791], ["O", 0.5908, 0.3247, 0.8532], ["Al", 0.6815, 0.2311, 0.8466], ["O", 0.1004, 0.6851, 0.8147], ["O", 0.2125, 0.1903, 0.7021], ["O", 0.9523, 0.1524, 0.9095], ["Ga", 0.1934, 0.219, 0.8641], ["O", 0.88, 0.3625, 0.6721], ["O", 0.5358, 0.5302, 0.6196], ["N", 0.8857, 0.7069, 0.9544], ["Al", 0.6808, 0.5126, 0.6337], ["Ga", 0.6942, 0.2466, 0.9274], ["Al", 0.1277, 0.217, 0.7308], ["Al", 0.5174, 0.3403, 0.9486], ["Ga", 0.8025, 0.9355, 0.7415], ["O", 0.9717, 0.5354, 0.7219], ["Ga", 0.4709, 0.9864, 0.6767], ["N", 0.6443, 0.8074, 0.958], ["O", 0.2057, 0.8678, 0.9667], ["O", 0.5956, 0.7821, 0.8632], ["O", 0.6721, 0.3502, 0.9625], ["O", 0.4678, 0.9566, 0.9685], ["O", 0.7454, 0.1832, 0.8168], ["N", 0.7439, 0.8263, 0.7785], ["O", 0.5058, 0.6955, 0.6669], ["Al", 0.8379, 0.8489, 0.6332], ["O", 0.2459, 0.2839, 0.8256], ["O", 0.9728, 0.7194, 0.7637], ["Al", 0.3147, 0.4932, 0.7695], ["O", 0.6943, 0.4962, 0.7711], ["Ga", 0.3221, 0.6611, 0.68], ["O", 0.824, 0.523, 0.8291], ["N", 0.635, 0.9906, 0.6713], ["N", 0.3406, 0.3404, 0.8863], ["N", 0.4917, 0.5495, 0.7544], ["Ga", 0.208, 0.4385, 0.8318], ["Al", 0.9211, 0.2216, 0.8372], ["N", 0.1816, 0.5122, 0.9068], ["N", 0.9917, 0.0195, 0.7277], ["Ga", 0.4961, 0.1828, 0.6358], ["Ga", 0.1503, 0.1787, 0.7954], ["Al", 0.9819, 0.5331, 0.8336], ["O", 0.5804, 0.0481, 0.8594], ["O", 0.8407, 0.8941, 0.6683], ["N", 0.7917, 0.1378, 0.9592], ["O", 0.008, 0.1803, 0.6704], ["O", 0.8901, 0.3802, 0.7643], ["Al", 0.5077, 0.6707, 0.6315], ["O", 0.6689, 0.5758, 0.8756], ["Ga", 0.6675, 0.0097, 0.6337], ["Ga", 0.0354, 0.6731, 0.636], ["N", 0.6707, 0.3438, 0.6212], ["Al", 0.3712, 0.1894, 0.7012], ["N", 0.8333, 0.1795, 0.6206], ["N", 0.1826, 0.4918, 0.6684], ["O", 0.0108, 0.6808, 0.6733], ["Ga", 0.2048, 0.9812, 0.8864], ["O", 0.0495, 0.3206, 0.7202], ["Al", 0.49, 0.6343, 0.9472], ["Al", 0.3649, 0.0097, 0.9472], ["Al", 0.6776, 0.5118, 0.8435], ["O", 0.0601, 0.6932, 0.9169], ["O", 0.5189, 0.0335, 0.6182], ["Al", 0.855, 0.54, 0.7515], ["O", 0.3388, 0.631, 0.6174], ["N", 0.6772, 0.8131, 0.7173], ["O", 0.843, 0.2899, 0.8627], ["Al", 0.8376, 0.3435, 0.6361], ["Ga", 0.846, 0.217, 0.7837], ["N", 0.539, 0.0514, 0.9212], ["Al", 0.6455, 0.7046, 0.889], ["Ga", 0.2835, 0.7781, 0.7423], ["N", 0.0055, 0.5005, 0.6204], ["O", 0.3332, 0.6176, 0.9618], ["O", 0.3218, 0.1447, 0.6187], ["O", 0.2091, 0.2984, 0.763], ["Ga", 0.6438, 0.6254, 0.7834], ["O", 0.5974, 0.591, 0.8214], ["N", 0.2036, 0.5722, 0.7572], ["O", 0.1457, 0.3333, 0.6167], ["Ga", 0.9039, 0.5419, 0.9358], ["Al", 0.08, 0.8187, 0.9411], ["Al", 0.6529, 0.946, 0.8476], ["O", 0.1193, 0.965, 0.6694], ["O", 0.0483, 0.5547, 0.8675], ["Al", 0.1718, 0.4932, 0.6318], ["Al", 0.3322, 0.4985, 0.8912], ["Al", 0.0284, 0.3457, 0.6839], ["O", 0.7387, 0.0533, 0.7629], ["O", 0.4914, 0.6238, 0.9111], ["Al", 0.8169, 0.8315, 0.9437], ["N", 0.2047, 0.8858, 0.7228], ["O", 0.2114, 0.9736, 0.9243], ["Al", 0.0202, 0.0353, 0.687], ["Al", 0.5815, 0.4507, 0.7401], ["O", 0.9565, 0.9957, 0.9587], ["O", 0.3749, 0.7258, 0.7144], ["N", 0.9627, 0.1468, 0.8023], ["O", 0.262, 0.8357, 0.7784], ["Ga", 0.0742, 0.9104, 0.7445], ["N", 0.0032, 0.0061, 0.6195], ["Ga", 0.5111, 0.7114, 0.7352], ["O", 0.5633, 0.323, 0.9154], ["N", 0.0817, 0.0213, 0.869], ["O", 0.5671, 0.8547, 0.8171], ["Al", 0.1658, 0.6659, 0.8924], ["O", 0.8242, 0.6825, 0.6195], ["N", 0.6686, 0.838, 0.6194], ["O", 0.2996, 0.8216, 0.6718], ["N", 0.1509, 0.8382, 0.619], ["O", 0.7245, 0.5143, 0.6667], ["O", 0.0759, 0.3026, 0.8616], ["N", 0.4377, 0.134, 0.6724], ["O", 0.389, 0.1115, 0.8792], ["Al", 0.0381, 0.4499, 0.7417], ["Al", 0.1628, 0.9959, 0.6332], ["O", 0.0262, 0.4072, 0.82], ["Ga", 0.9942, 0.1669, 0.6321], ["O", 0.744, 0.5216, 0.722], ["Al", 0.4579, 0.0013, 0.8863], ["Al", 0.6171, 0.9003, 0.7823], ["Al", 0.9844, 0.3835, 0.8872], ["Ga", 0.9231, 0.014, 0.885], ["Ga", 0.2375, 0.664, 0.7931], ["Ga", 0.9075, 0.9561, 0.7957], ["Ga", 0.1536, 0.4883, 0.9445], ["Al", 0.4862, 0.6661, 0.8325], ["O", 0.0314, 0.5318, 0.9633], ["O", 0.498, 0.484, 0.9611], ["O", 0.345, 0.5689, 0.8576], ["N", 0.3363, 0.5737, 0.8052], ["O", 0.7968, 0.843, 0.9069], ["O", 0.3873, 0.1729, 0.9626], ["Al", 0.956, 0.1567, 0.945], ["O", 0.4725, 0.8134, 0.7614], ["Ga", 0.6223, 0.9773, 0.9477]]}, "definitions": "The barrier for holes is the channel's valence edge less the insulator's, and that for electrons is the insulator's conduction edge less the channel's. By our own rule, the glass's valence edge passes over one filled level for every 20 anions, which in oxides usually puts it 0.2 to 0.7 eV under the highest, and with nitrogen can put it further. Its conduction edge passes over up to as many empty levels that are spread over fewer than ten atoms.", "run_times": ["r²SCAN and HSE06 on the channel's crystal (4 atoms): 11 s on 16 vCPUs (Intel Xeon).", "melt, quench and vibrations of the glass with PET-MAD, 6 runs (127 atoms): 2,342 to 5,694 s each on 4 vCPUs (AMD EPYC).", "r²SCAN relaxation of the glass in the DFT code, 6 runs (127 atoms): 128 to 380 s each on 16 vCPUs (AMD EPYC, Intel Xeon).", "levels of the glass in the DFT code, once with HSE06 and twice with dielectric-dependent PBE0, 6 runs (127 atoms): 164 to 456 s each on 16 vCPUs (AMD EPYC, Intel Xeon).", "melt and quench of the insulator on the channel with PET-MAD, 10 runs (314 atoms): 1,234 to 1,702 s each on 16 vCPUs (AMD EPYC).", "r²SCAN relaxation of the stack in the DFT code, 10 runs (404 atoms): 405 to 1,304 s each on 16 vCPUs (Intel Xeon)."]}